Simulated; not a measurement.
{"formula": "Na7NbP4", "space_group": "Pmn2_1", "property": "spin–orbit splittings at the band edges", "method": {"name": "r²SCAN with spin–orbit coupling", "program": "dft", "known_error": "In our tests on 11 semiconductors with no atom heavier than tellurium, r²SCAN's split-off energies were typically 5% under the measured ones (in Carrier and Wei, arXiv:cond-mat/0403409), while its gaps are usually too narrow, and its spin splittings have had only one test against measurement (Sakano et al., arXiv:1205.3005)."}, "notes": ["The bands, and so the gap, were made self-consistent with spin–orbit coupling, with no atom moved.", "Coordinates of k are in the reciprocal axes of the conventional cell.", "The remaining notes are on the crystal's structure and ground state.", "The gap in r²SCAN is typically 20 to 30% too narrow, by our tests."], "structure": {"cell": {"a": 8.875, "b": 8.145, "c": 7.365}, "sites": [["Na", "2a", 0, 0.0718, 0], ["Na", "2a", 0, 0.3415, 0.3366], ["Na", "2a", 0, 0.9025, 0.4667], ["Na", "4b", 0.227, 0.1708, 0.6528], ["Na", "4b", 0.2447, 0.5637, 0.5148], ["Nb", "2a", 0, 0.6853, 0.8587], ["P", "2a", 0, 0.408, 0.7436], ["P", "2a", 0, 0.6622, 0.1817], ["P", "4b", 0.2233, 0.8358, 0.7658]], "relaxed_in": "r²SCAN", "starting_structure": "a guess, made by putting other elements into another crystal's structure, and relaxing or resizing it with learned potentials"}, "values": {"r²SCAN_gap_without_the_coupling_eV": 1.55, "r²SCAN_gap_with_the_coupling_eV": 1.54, "valence_top_at": "near k = (0, 0, 0.21)", "conduction_bottom_at": "zone-boundary point k = (0.5, 0, 0.5)", "valence_spin_splitting_meV": 0, "conduction_spin_splitting_meV": 0, "conduction_spin_splitting_coefficient_α_eV_Å": "under 0.05"}, "ground_state": {"method": "r²SCAN", "program": "dft", "energy_above_hull_meV_per_atom": 0, "magnetic_order": "none"}, "notes_on_the_results": {"notes": ["Without the coupling, neither edge is a threefold level that lies clear of the other bands, so no split-off energy is given.", "Spins at the valence edge: the band's two branches lie within 1 meV of each other. The edge lies 0.178 Å⁻¹ from Γ, where time reversal makes them meet, and 4.1 meV higher than the band there. That is more than the splitting, so the edge has been moved by something else, and no linear coefficient describes it.", "Spins at the conduction edge: the band's two branches lie within 1 meV of each other. Near the zone-boundary point k = (0.5, 0, 0.5) they have no splitting that is linear in k, or one with a coefficient under 0.05 eV Å. The fit gives about 0.013, which is too small to be resolved here."]}, "run_times": {"this_property": ["r²SCAN+SOC single point with band energies (24 atoms, 3×3×3 k-mesh, with a search for the band edges over many further k-points): 3.0 min on 16 vCPUs (Intel Xeon)."]}}